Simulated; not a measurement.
{"formula": "BaMg4Ag2", "space_group": "P4_2/mnm", "property": "orbital make-up of the electronic states", "method": {"name": "r²SCAN, with Löwdin's projections of the states", "program": "our DFT code", "known_error": "In our tests on 61 crystals, our DFT code and VASP agreed within 0.05 eV on a centre and 1 point on a share nine times in ten, but another choice of orbitals often changes a share by 10 to 60% of itself, and typically moves a centre by 0.1 eV, or by 0.3 for an early metal's d and 0.7 for a metal's p."}, "notes": ["Our DFT code projects the states on free atoms' orbitals, made orthogonal by Löwdin's method, and our own script averages over energy, so counts and shares are approximate.", "A shell's centre is the mean energy of the middle 80% of its filled states, over all its element's atoms, and its marks are the means around their 10% and 90% points. Its count includes its share of the bonds, so a formally empty shell has one too.", "Energies are from the Fermi level, and states are counted down to −12 eV, or −17 for Ba 5p. A shell may have gaps between its marks, so its centre is a mean and needn't be a level. Weight in a distant band can pull a mark far out, and the centre too.", "Densities of states are of both spins, and are converged to about 5%, except beside narrow peaks and in dips. Those at the Fermi level are averaged over about 0.1 eV, so beside a steep edge they take in its tail.", "The empty d shell of Ba is projected on for the shares, and not for the counts.", "The d shell of Ba is wide enough to take in part of the neighbours' states, so its weight at the Fermi level can be too high.", "These states are calculated without spin–orbit coupling, which would split Ba 5p."], "caution": "Some of these results are doubtful; see the notes after them.", "structure": {"cell": {"a": 8.608, "c": 4.705}, "sites": [["Ba", "2a", 0, 0, 0], ["Mg", "8i", 0.156, 0.5884, 0], ["Ag", "4f", 0.2759, 0.2759, 0]], "relaxed_in": "r²SCAN", "starting_structure": "a calculated one from the Alexandria database"}, "values": {"filled_shells": {"Ba 5p": {"electrons_per_atom": 6.0, "centre_eV": -14.02, "lower_mark_eV": -14.1, "upper_mark_eV": -13.9}, "Ag 4d": {"electrons_per_atom": 9.9, "centre_eV": -5.22, "lower_mark_eV": -5.5, "upper_mark_eV": -5.0}}, "states_at_the_fermi_level_per_eV_per_atom": 0.51, "mean_states_per_eV_per_atom_in_ranges_from_the_fermi_level": {"−1.5 to 0 eV": 0.4, "−0.3 to 0 eV": 0.42, "0 to 0.3 eV": 0.51, "0 to 1.5 eV": 0.5}, "shares_at_the_fermi_level_percent": {"Ba 5d": 31, "Ag 4d": 2, "the rest": 67}, "states_at_the_fermi_level_per_eV_per_atom_of_its_element": {"Ba 5d": 1.11, "Ag 4d": 0.028}}, "ground_state": {"method": "r²SCAN", "program": "our DFT code", "energy_above_hull_meV_per_atom": 0, "magnetic_order": "none"}, "notes_on_the_results": {"notes": ["Within 1.5 eV of the Fermi level the density of states, per eV and atom and averaged over about 0.1 eV, is highest (0.64) at +1.25 eV. Within 1.5 eV of the Fermi level it is lowest (0.32) at −1.30 eV.", "The rest of the states lies in shells that aren't named, such as most elements' outer s, or in no orbital, as between the atoms. At the Fermi level it is so large that the named shells are a poor description. Most metals' empty p shells aren't projected on, so their neighbours' counts and shares take in part of that weight."]}, "run_times": {"this_property": ["Our DFT code, r²SCAN single point with density of states, 2 runs (14 atoms, 128 k-points, 896-point k-mesh for the density of states): 32 to 34 s each on 16 vCPUs (AMD EPYC).", "Of these, the runs added for the analysis of the shells (methods run: r²SCAN) used 8.5 vCPU-minutes.", "Of these, the runs added for the analysis of the Fermi level (methods run: r²SCAN) used 9.1 vCPU-minutes.", "A calculation may also rest on runs that weren't added for it."]}}